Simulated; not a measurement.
{"formula": "YTa3N6", "space_group": "P2_1/m", "property": "surface energy and band edges", "of": {"face": "(1 0 -3)", "termination": "N, with N at 0.25 Å and N at 0.35 Å beneath it as cut"}, "method": {"name": "r²SCAN on a slab, with HSE06 for the band edges that are marked so", "program": "dft", "known_error": "In our tests on ten faces, ionisation energies were on average 0.4 eV off in HSE06 and 0.8 in r²SCAN, and up to 1.1 and 1.7 too low (MgO), and seven faces' affinities 0.3 and 0.4 eV off on average, and up to 0.9 and 1.2; the surface energy is untested."}, "notes": ["The band edges are the crystal's own, and leave out the face's states in the gap.", "The slab is bare and stoichiometric. A learned potential (PET-OMat) chose its cut and starting positions, from which r²SCAN relaxed it, with its middle held. A reconstruction may have been missed.", "The values leave out spin–orbit coupling."], "structure": {"cell": {"a": 8.531, "b": 3.151, "c": 8.862, "beta": 107.64}, "sites": [["Y", "2e", 0.0761, 0.25, 0.1959], ["Ta", "2e", 0.1641, 0.25, 0.5853], ["Ta", "2e", 0.4849, 0.25, 0.3273], ["Ta", "2e", 0.6807, 0.25, 0.0098], ["N", "2e", 0.1389, 0.25, 0.9496], ["N", "2e", 0.3866, 0.25, 0.5332], ["N", "2e", 0.4719, 0.25, 0.0956], ["N", "2e", 0.6928, 0.25, 0.767], ["N", "2e", 0.7542, 0.25, 0.2732], ["N", "2e", 0.9259, 0.25, 0.5918]], "relaxed_in": "r²SCAN", "starting_structure": "a calculated one from the Alexandria database", "slab": {"atoms": 120, "thickness_A": 17.7, "surface_cell": {"a": 3.15, "b": 24.42, "gamma": 90.0}}}, "values": {"surface_energy_J_per_m2": 1.13, "ionisation_energy_eV": 5.57, "electron_affinity_eV": 4.73, "ionisation_energy_hse06_eV": 5.96, "electron_affinity_hse06_eV": 4.66, "gap_at_face_eV": 0.72, "filled_surface_states_above_valence_top_eV": 0.12, "tensile_surface_stress_averaged_over_directions_N_per_m": 3.1, "outer_atoms_move_out_from_slab_middle_A": {"N": -0.19}}, "ground_state": {"method": "r²SCAN", "program": "dft", "energy_above_hull_meV_per_atom": 58, "magnetic_order": "none"}, "notes_on_the_results": {"notes": ["The cut breaks 10.4 Ta–N (2.02 to 2.23 Å) and 10.4 Y–N (2.40 to 3.03 Å) bonds per nm², besides 2.6 Y–N (3.34 Å) contacts, for the two new faces together.", "The remaining notes are on the crystal's structure and ground state.", "At its size, the gap in r²SCAN is typically 20 to 40% too narrow, by our tests, and can be under half the real one."]}, "run_times": {"this_property": ["The learned potential PET-OMat, first guess at the structure, which DFT may not use (20 atoms): 14 s on 4 vCPUs (AMD EPYC).", "The learned potential PET-OMat, screening and relaxations of candidate slabs, 3 runs (at most 128 atoms): from 2.6 min (1 face) to 8.8 min (13 faces) on 16 vCPUs (AMD EPYC), summing to 14 min.", "r²SCAN relaxation in a fixed cell (80 atoms, 7 k-points, cell with vacuum, 9 steps): 48 s on 16 vCPUs (AMD EPYC).", "r²SCAN single point (80 atoms, 18 k-points, cell with vacuum): 4 s on one H100 GPU.", "r²SCAN single point (20 atoms, 216 k-points): 36 s on 4 vCPUs (Intel Xeon Platinum 8488C).", "r²SCAN single point, 2 runs: 40 s (40 atoms, 504 k-points) and 60 s (20 atoms, 1,080 k-points) on 16 vCPUs.", "r²SCAN relaxation in a fixed cell, 4 runs (cell with vacuum): from 28 s (40 atoms, 21 k-points, 8 steps) to 77 s (80 atoms, 12 k-points, 10 steps) on 16 vCPUs (AMD EPYC), summing to 3.5 min.", "r²SCAN single point, 11 runs: from 9 s (20 atoms, 135 k-points) to 6.2 min (120 atoms, 63 k-points, cell with vacuum) on 16 vCPUs (AMD EPYC), summing to 16 min.", "r²SCAN single point (40 atoms, 12 k-points, cell with vacuum): 38 s on 4 vCPUs (AMD EPYC).", "r²SCAN single point with band energies, 2 runs (cell with vacuum): 47 s (60 atoms, 27 k-points, bands at 23 k-points) and 2.3 min (120 atoms, 18 k-points, bands at 16 k-points) on 16 vCPUs (AMD EPYC).", "r²SCAN single point with band energies, 2 runs (20 atoms, bands at 1 k-point): 13 s (70 k-points) and 16 s (108 k-points) on 4 vCPUs (AMD EPYC).", "HSE06 single point with band energies (20 atoms, 70 k-points, bands at 1 k-point): 25 s on 16 vCPUs (AMD EPYC).", "HSE06 single point (20 atoms, 70 k-points): 2.1 min on 16 vCPUs (AMD EPYC).", "HSE06 single point, 2 runs (cell with vacuum): 78 s (40 atoms, 12 k-points) and 3.4 min (80 atoms, 6 k-points) on 16 vCPUs (AMD EPYC).", "Together these used 13 vCPU-hours and 4 s of an H100.", "These runs were for 5 cuts of its faces together."]}}